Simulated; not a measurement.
{"step": "Si• + H₂S → Si–SH + H", "site": "a dangling bond on Si, backed by two N and one O", "place": "1.9 Å into the amorphous Si₄O₅N₂ from interface 1, Si(001) under Si₄O₅N₂", "stack": "Si₄O₅N₂ on Si(001)", "series": ["a molecule that passivates one dangling bond and frees an H atom (at H150, a dangling bond on Si, backed by two N and one O) in a stack of Si₄O₅N₂ on Si(001), by the molecule", "the step X• + H₂S → X–SH + H (X is the site's own atom), at the dangling bonds in a stack of Si₄O₅N₂ on Si(001)"], "model": "The clean cell has 236 atoms and is 11.5 × 11.5 Å in the plane. It repeats 18 Å of Si and 11 Å of amorphous Si₄O₅N₂, with no vacuum. In the plane the Si has r²SCAN's lattice constant (a = 5.444 Å). The film is one small, fully bonded network of about 2.4 g/cm³, which stands in for the glass. The channel's atoms with one, two and three bonds to O or N number 4, 4 and 1 at interface 1, and 4, 5 and 3 at interface 2. The cell is one of 48 networks that were annealed by switching bonds under a model of springs, with six H atoms on chosen sorts of site. The learned potential PET-MAD relaxed the lowest, and r²SCAN chose among eight for a low energy, a clean gap, a small field in the channel and a usual density. The cell was aged until 47 anneals and pushes with PET-MAD proposed nothing that r²SCAN put 0.01 eV lower. r²SCAN then relaxed its atoms and its period. A real interface has many local structures, and this is only one.", "method": "Plane-wave PAW DFT in our DFT code, with waves that fade out about a cutoff of 510 eV and end at 561, the one k-point (¼, ¼, ¼) and 0.01 eV of Gaussian smearing. A model of springs sketched routes for this step, with its possible partners and the sides from which they meet. A learned potential followed those, and proposed 4 routes. The meta-GGA r²SCAN took a single point at each one's top, and relaxed the ends of each, with all atoms free in a fixed lattice. It ran a climbing-image nudged elastic band of five inner images on 4 of them, and the one with about the lowest top is given, with a preference for the named bonds and for low ends. The screened hybrid HSE06 then relaxed that route's ends and band again. The values in the double range-separated hybrid HISS and the long-range corrected hybrid LC-ωPBE are single points on HSE06's structures. The values in r²SCAN+rVV10 and the GGA RPBE are single points on r²SCAN's structures. The periodic images of each stage's fitted dipole are removed by this study's own model of layered dielectrics. Every functional's start, top and end were solved with a search for lower electronic states. This is one step at one site of one model, and another mechanism can be lower. The energies have no vibrations, tunnelling or temperature.", "known_errors": "Against 10 measured activation energies of H₂'s reaction with dangling bonds and of the H's loss, with zero-point terms, HSE06 was 0.35 eV off on average (16% of their size). That missed our marks, but beat predicting no change between like cases. The others' mean misses were: HISS 0.36 eV (17%), r²SCAN 0.39 eV (18%). At the Si and Ge of a channel, its barriers counted from H₂ in the gas were on average 0.33 eV too low (21%), and its energies to free an H atom 0.48 eV too high (18%). Some of the measured barriers count from H₂ dissolved in the oxide, which could move that first error by 0.1 eV (6%) either way. Those are all in Si, SiGe, SiC or SiO₂, and no other material's, passivant's or step's energy was checked. In 162 cases drawn at random, a wider search from another seed found a top over 0.1 eV lower in r²SCAN for 11, by up to 1.05 eV (65% of its barrier). In 124 cases, VASP's r²SCAN barrier on the same structures differed by 0.01 eV on average (0.9%). A site alone was relaxed once from the clean stack's structure, with no search for lower forms. ", "notes": ["In RPBE the top's final energy lies 0.06 eV under an end's, which stands for it."], "conventions": "The reaction energy is the end's less the start's. Each is this route's own local minimum, with the reactants or the products side by side, and their lowest form can lie well under it. Atoms keep their numbers in the clean stack, but for added ones and the site's own H, which follow those, and z runs across the layers. Each near atom is given in one periodic image, so a bond may cross the cell's edge. An IAO charge is an atom's charge in our DFT code's intrinsic atomic orbitals.", "bonds_in_HSE06": {"broken": ["S237–H239"], "formed": ["Si149–S237"]}, "barrier_eV": {"HSE06": 0.64, "HISS": 0.67, "LC-ωPBE": 0.67, "r²SCAN": 0.6, "r²SCAN+rVV10": 0.59, "RPBE": 0.74}, "reverse_barrier_eV": {"HSE06": 0.03, "HISS": 0.1, "LC-ωPBE": 0.13, "r²SCAN": 0.04, "r²SCAN+rVV10": 0.04, "RPBE": 0.0}, "reaction_energy_eV": {"HSE06": 0.61, "HISS": 0.58, "LC-ωPBE": 0.53, "r²SCAN": 0.57, "r²SCAN+rVV10": 0.55, "RPBE": 0.74}, "eV over the neutral dangling bond alone and H₂S in the gas": {"start": {"HSE06": 0.08, "HISS": 0.04, "LC-ωPBE": 0.1, "r²SCAN": -0.15, "r²SCAN+rVV10": -0.49, "RPBE": 0.44}, "top": {"HSE06": 0.72, "HISS": 0.71, "LC-ωPBE": 0.77, "r²SCAN": 0.45, "r²SCAN+rVV10": 0.11, "RPBE": 1.18}, "end": {"HSE06": 0.69, "HISS": 0.62, "LC-ωPBE": 0.63, "r²SCAN": 0.41, "r²SCAN+rVV10": 0.06, "RPBE": 1.18}}, "agreement_of_the_functionals": {"spread_of_the_barrier": "0.15 eV, or 23% of HSE06's barrier", "all_give_the_reaction_energy_one_sign": true}, "paths": {"HSE06": {"distance_along_it_angstrom": [0.0, 1.1, 2.34, 3.55, 4.8, 5.82, 6.56], "uncorrected_energy_eV": [0.0, 0.06, 0.09, 0.06, 0.15, 0.64, 0.61], "lengths_angstrom": {"Si149–S237": [3.17, 3.41, 3.2, 3.22, 2.94, 2.2, 2.15], "S237–H239": [1.34, 1.34, 1.34, 1.34, 1.34, 1.87, 2.45]}}, "r²SCAN": {"distance_along_it_angstrom": [0.0, 0.76, 1.64, 2.5, 3.34, 4.09, 4.81], "uncorrected_energy_eV": [0.0, 0.05, 0.1, 0.11, 0.22, 0.6, 0.57], "lengths_angstrom": {"Si149–S237": [3.17, 3.31, 3.22, 3.08, 2.78, 2.22, 2.16], "S237–H239": [1.34, 1.34, 1.35, 1.35, 1.36, 1.82, 2.26]}}}, "hydrogen's_vibrations_in_r²SCAN": {"moving_atoms_with_all_others_held": ["H239"], "harmonic_modes_per_cm": {"start": [289, 821, 2670], "top": ["213i", 342, 489], "end": [222, 268, 406]}, "zero_point_energy_to_add_eV": {"barrier": {"H": -0.183, "D": -0.129}, "reverse_barrier": {"H": -0.004, "D": -0.003}, "reaction_energy": {"H": -0.179, "D": -0.126}}}, "rates": {"about": "Estimates as (kT/h) exp(−barrier/kT), with any zero-point term above, and with no entropy or tunnelling. They are for atoms that already lie as at that end, so the supply of a reactant isn't in them. A barrier under 0.15 eV has none, nor has a path with no top between its ends, or an end that is held or that lies over a dip. The isotope ratio is from the harmonic partition functions of the modes above. An error of 0.1 eV is a factor of 18 at 125 °C, and of 6 at 400 °C.", "forward at 125 °C": {"log10_per_second": {"HSE06": 7.1, "HISS": 6.8, "LC-ωPBE": 6.8, "r²SCAN": 7.6, "r²SCAN+rVV10": 7.8, "RPBE": 5.9}, "spread_in_decades": 1.9, "rate_over_that_with_D_for_every_moving_H": 4.5}, "forward at 400 °C": {"log10_per_second": {"HSE06": 9.7, "HISS": 9.5, "LC-ωPBE": 9.5, "r²SCAN": 10.0, "r²SCAN+rVV10": 10.1, "RPBE": 9.0}, "spread_in_decades": 1.1, "rate_over_that_with_D_for_every_moving_H": 2.4}}, "electrons_in_HSE06": {"gap of Si, eV": 1.13, "start": {"iao_charges": {"S237": -0.18, "H238": 0.12, "H239": 0.13, "Si149": 1.18}, "hirshfeld_spins": {"Si149": 0.55, "S237": 0.09}, "localised orbitals over the valence edge of Si": [{"eV": 0.0, "spin": "up", "filling": 1.0, "largest_shares": {"Si149": 0.45, "S237": 0.14, "N126": 0.08}}]}, "top": {"iao_charges": {"S237": -0.18, "H238": 0.13, "H239": -0.12, "Si149": 1.38}, "hirshfeld_spins": {"H239": 0.53, "S237": 0.22, "Si149": 0.09}, "localised orbitals over the valence edge of Si": [{"eV": 0.02, "spin": "up", "filling": 1.0, "largest_shares": {"H239": 0.43, "S237": 0.29, "Si149": 0.09}}]}, "end": {"iao_charges": {"S237": -0.27, "H238": 0.13, "H239": -0.05, "Si149": 1.41}, "hirshfeld_spins": {"H239": 0.74}, "localised orbitals over the valence edge of Si": [{"eV": -2.04, "spin": "down", "filling": 1.0, "largest_shares": {"S237": 0.26}}, {"eV": -1.29, "spin": "up", "filling": 1.0, "largest_shares": {"S237": 0.18, "H239": 0.11}}]}}, "ends_in_HSE06": {"start": [{"atom": "S237", "bonds_angstrom": {"H239": 1.338, "H238": 1.344}, "bond_angles_degrees": [93.5]}, {"atom": "H238", "bonds_angstrom": {"S237": 1.344}}, {"atom": "H239", "bonds_angstrom": {"S237": 1.338}}, {"atom": "Si149", "bonds_angstrom": {"O197": 1.636, "N126": 1.758, "N128": 1.793}, "bond_angles_degrees": [106.1, 107.2, 117.0]}], "end": [{"atom": "S237", "bonds_angstrom": {"H238": 1.346, "Si149": 2.148}, "bond_angles_degrees": [85.8]}, {"atom": "H238", "bonds_angstrom": {"S237": 1.346}}, {"atom": "H239", "bonds_angstrom": {}}, {"atom": "Si149", "bonds_angstrom": {"O197": 1.618, "N126": 1.745, "N128": 1.772, "S237": 2.148}, "bond_angles_degrees": [99.7, 105.1, 105.2, 107.4, 117.7, 122.4]}]}, "near_atoms_in_HSE06_angstrom": {"start": {"H239": [-0.79, 1.39, -0.54], "S237": [0.19, 0.48, -0.5], "H238": [-0.44, -0.37, -1.33], "H146": [1.98, -0.23, 2.21], "N132": [-1.59, -2.18, -1.56], "O190": [0.58, 2.82, 1.28], "O186": [-1.11, -2.64, 1.53], "Si147": [-1.19, -3.07, -0.03], "N140": [0.3, -3.51, -0.77], "O227": [3.6, -0.52, 0.12], "O196": [3.03, 2.02, 0.47], "N145": [2.06, 0.29, 3.07], "Si149": [2.07, 2.42, -2.16], "O205": [0.96, -0.75, -3.77], "Si179": [3.96, 0.98, -0.36], "Si163": [-0.52, -3.38, -2.32], "Si180": [-3.16, -1.66, -2.09], "N128": [3.43, 1.28, -1.96], "O197": [1.19, 2.29, -3.54], "O206": [-3.68, 2.41, -1.43], "N126": [2.77, 4.03, -2.13], "O215": [0.37, 5.04, -1.3], "Si175": [1.98, 5.08, -1.05], "Si111": [0.72, 2.12, -5.11], "Si178": [4.64, 1.34, -3.15], "Si165": [4.36, 4.26, -2.7], "N131": [4.73, 2.95, -3.7]}, "top, those over 0.1 Å from the start": {"H239": [0.0, 0.0, 0.0], "S237": [0.42, 1.45, -1.1], "H238": [0.3, 0.58, -2.13], "Si149": [2.07, 2.32, -2.26], "O197": [1.39, 2.32, -3.72], "N126": [2.69, 3.93, -2.02], "Si111": [0.75, 2.11, -5.23]}, "end, those over 0.1 Å from the start": {"H239": [0.49, -0.44, 0.29], "S237": [0.4, 1.53, -1.17], "H238": [0.27, 0.66, -2.19], "Si149": [2.07, 2.31, -2.27], "O197": [1.43, 2.33, -3.76], "N126": [2.68, 3.93, -2.02], "Si111": [0.76, 2.12, -5.24], "Si165": [4.26, 4.25, -2.66]}}, "other_routes_in_r²SCAN": ["Its top lies 0.07 eV under the given one's, and in it Si149–S237 doesn't change as named.", "Its top lies 0.10 eV over the given one's.", "Its top lies 0.10 eV over the given one's."], "run_times": ["r²SCAN relaxation in our DFT code (236 atoms): 60 s on 16 vCPUs (AMD EPYC).", "r²SCAN single point with a search for lower states in our DFT code, 2 runs (235 to 236 atoms): 93 to 164 s each on 16 vCPUs (AMD EPYC).", "sketches of the reaction's routes from a model of springs: 3 s on 2 vCPUs (Intel Xeon).", "searches for saddles and their ends with a learned potential, and not DFT (238 atoms): 149 s on one shared H100.", "r²SCAN single point in our DFT code, 4 runs (238 atoms): 56 to 129 s each on 16 vCPUs (AMD EPYC, Intel Xeon).", "r²SCAN relaxation of a reaction's end in our DFT code, 9 runs (235 to 238 atoms): 111 to 581 s each on 16 vCPUs (AMD EPYC, Intel Xeon).", "r²SCAN elastic band in our DFT code, 4 runs (238 atoms): 2,774 to 6,158 s each on 16 vCPUs (Intel Xeon).", "r²SCAN single point with a search for lower states in our DFT code, 3 runs (238 atoms): 12 to 14 s each on one H100.", "HSE06 relaxation in our DFT code (236 atoms): 245 s on 16 vCPUs (AMD EPYC).", "HSE06 single point with a search for lower states in our DFT code, 2 runs (235 to 236 atoms): 29 s each on one H200.", "HSE06 relaxation of a reaction's end in our DFT code, 2 runs (238 atoms): 22 to 28 s each on one H100.", "HSE06 elastic band in our DFT code (238 atoms): 237 s on one H100.", "HSE06 single point with a search for lower states in our DFT code, 3 runs (238 atoms): 35 to 44 s each on one H100.", "HSE06 relaxation of a reaction's end in our DFT code (235 atoms): 21 s on one H200.", "HISS single point with a search for lower states in our DFT code, 3 runs (238 atoms): 45 to 48 s each on one H100.", "HISS single point with a search for lower states in our DFT code, 2 runs (235 to 236 atoms): 48 to 49 s each on one H200.", "RPBE single point with a search for lower states in our DFT code, 3 runs (238 atoms): 12 s each on one H100.", "RPBE single point with a search for lower states in our DFT code, 2 runs (235 to 236 atoms): 75 to 132 s each on 16 vCPUs (AMD EPYC).", "r²SCAN+rVV10 single point with a search for lower states in our DFT code, 3 runs (238 atoms): 13 s each on one H100.", "r²SCAN+rVV10 single point with a search for lower states in our DFT code, 2 runs (235 to 236 atoms): 176 to 316 s each on 16 vCPUs (AMD EPYC, Intel Xeon).", "LC-ωPBE single point with a search for lower states in our DFT code, 5 runs (235 to 238 atoms): 63 to 68 s each on one H100.", "r²SCAN displacements of hydrogen in our DFT code, 3 runs (238 atoms): 223 to 567 s each on 16 vCPUs (AMD EPYC, Intel Xeon 6975P-C)."]}